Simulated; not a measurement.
{"formula": "Ca2Mg2Zn", "space_group": "R-3m", "property": "optical response and colour of a metal", "method": {"name": "r²SCAN", "program": "dft", "known_error": "In our tests on 21 metals, its reflectance near 633 nm missed the measured one by 4 percentage points in the median, but by 19 to 28 in copper, TiN and AuAl₂, and in an earlier test by 38 in VN."}, "notes": ["The spectrum is that of independent particles, without local fields or spin–orbit coupling. The free electrons' damping isn't calculated, but taken as 0.1 eV. The transitions between bands are smeared by 0.1 eV, and their lifetimes, which would smooth peaks and dips, are left out.", "A reflectance is a flat surface's at normal incidence, and the colour is that of its mirror reflection in daylight. They and ε are means over polarisations. The film is free-standing and has that mean ε, and the sunlight is AM1.5G. The sphere is far smaller than the wavelength, and a value for a range is a mean over photon energy. The dip is the lowest clear local minimum from 390 to 750 nm, and its place is only rough.", "The lowest plasmon is taken as the first energy at which ε₁ rises through zero with an ε₂ under 2, or under 5 if that zero is sharp. The strongest peak of energy loss can lie far higher. Over 8 eV ε₁ often grazes zero, so the plasmon can be many eV wide, and another zero could have counted. Its energy hasn't been tested against measurement."], "values": {"unscreened_plasma_energy_of_free_electrons_eV": 4.95, "least_unscreened_plasma_energy_over_polarisations_eV": 4.15, "polarisation_of_plasmon_and_onset": "along c", "lowest_plasmon_eV": 9.85, "interband_onset_eV": null, "reflectance_percent": {"450 nm": 70, "550 nm": 68, "633 nm": 71, "650 nm": 72}, "permittivity_at_633_nm": {"ε1": -11, "ε2": 9.2}, "dip_in_reflectance": {"wavelength_nm": 500, "reflectance_percent": 66}, "interband_ε2": {"0.5 eV": 60, "0.75 eV": 50, "1 eV": 52, "1.25 eV": 29, "1.5 eV": 14, "2 eV": 9.0, "3 eV": 5.3, "5 eV": 2.3}, "plasmonic_quality_−ε1/ε2_at_633_nm": 1.2, "colour_CIELAB": {"L*": 86, "a*": 3, "b*": -1, "C*": 3}, "sunlight_absorbed_by_an_opaque_piece_percent": 25, "daylight_through_a_10_nm_film_percent": 39, "width_of_hyperbolic_range_eV": 0.0, "absorption_of_a_small_sphere_in_water_um2_per_um3": {"400 to 700 nm": 23, "700 to 1350 nm": 3.2}, "mean_interband_ε2_from_800_to_2500_nm": 41}, "structure": {"cell": {"a": 5.322, "c": 16.459}, "sites": [["Ca", "6c", 0, 0, 0.3895], ["Mg", "6c", 0, 0, 0.1684], ["Zn", "3a", 0, 0, 0]], "relaxed_in": "r²SCAN", "starting_structure": "a calculated one from the Alexandria database"}, "ground_state": {"method": "r²SCAN", "program": "dft", "energy_above_hull_meV_per_atom": 67, "magnetic_order": "none"}, "notes_on_the_results": {"notes": ["The free electrons' plasma energy is 4.95 eV (4.1 across c and 6.2 along c). The plasmon is given for light polarised along c, where the crystal conducts best. With the transitions between bands, the lowest plasmon lies at 9.85 eV, where that polarisation's ε₁ rises through zero and ε₂, with the free electrons' part, is 0.31.", "For light polarised along c, the ε₂ of the transitions between bands is already over 1 at 0.3 eV, the lowest energy that is looked at, so no onset is given. A clear window, in which it stays under 1 just above the plasmon, is looked for only where the plasmon lies under 5 eV.", "At 633 nm, by axis, ε is −7.7 + 11i across c and −18 + 5.2i along c. Depending on the polarisation, it reflects 62% across c and 88% along c, a contrast of 26 points.", "Between 0.5 and 5 eV, a small sphere of it in water absorbs with its most prominent peak at 4.30 eV, where its cross-section for each volume is 167 μm² per μm³ and ε is −3.0 + 2.6i for the polarisation that absorbs most. The sphere's plasmon needs ε₁ near −3.5 and a small ε₂.", "From 0.80 eV to 0.89 eV, ε₁ is negative for one polarisation and positive for another. But to count as hyperbolic it has to be larger in size than ε₂ in both, and no such range is 0.05 eV wide. Within that stretch it comes nearest at 0.84 eV, where ε is 0.77 + 56i across c and −77 + 45i along c."]}, "run_times": {"this_property": ["r²SCAN single point with independent-particle optics (5 atoms, 448 k-points, 75 bands, k·p interpolation between the k-points): 47 s on 4 vCPUs (Intel Xeon)."]}}